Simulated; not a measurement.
{"formula": "MnFe3Sn2(PO4)6", "space_group": "R3", "property": "Mössbauer parameters", "of": {"nucleus": "119Sn"}, "method": {"name": "r²SCAN", "program": "dft", "known_error": "In our tests its isomer shifts missed 27 measured ones by 0.12 mm/s on average, and its splittings were typically a quarter off, and too large for tin(II)."}, "notes": ["The parameters are for atoms at rest. Velocities are for the γ ray of 23.87 keV. They are calculated without the U, on the structure and in the magnetic order that r²SCAN+U gave. The splitting has the sign of eQVzz, for the excited level's tabulated quadrupole moment Q of −132 mb (Stone, IAEA, INDC(NDS)-0833, 2021). A site's number counts its element's sites in the structure's order.", "The hyperfine field rests on the calculated magnetic order, leaves out its orbital and dipolar parts, and isn't given as a value. At Sb in Pd₂MnSb it was 15% too large (Phys. Rev. C 13, OSTI 7362589).", "The isomer shift is against CaSnO₃ or SnO₂, from the density at the nucleus by a straight line that is fitted to the measured shifts of 27 sites. How well it ranks similar crystals hasn't been tested.", "Spin–orbit coupling is left out, which can move the gradients at and beside Sn. In our tests it moved some heavy elements' by next to nothing, and Bi's in Bi₂Se₃ by over half.", "The gradients are those of the magnetic state, whose order, uneven filling of the orbitals or slight distortion can give a site a gradient or an asymmetry that the structure's symmetry forbids.", "The remaining notes are on the crystal's structure and ground state.", "In our tests on oxides, the gap in r²SCAN with a U missed measured ones by 0.5 eV on average, and was about as often too wide as too narrow.", "r²SCAN+U can choose the wrong magnetic order, or give one to a crystal that really has none."], "caution": "Some of these results are doubtful; see the notes after them.", "values": {"sites": {"Sn1": {"isomer_shift_mm_per_s": 0.11, "quadrupole_splitting_mm_per_s": 0.71, "Vzz_1e21_V_per_m2": -8.58, "asymmetry": 0, "Vzz_axis": "along c", "contact_hyperfine_field_T": null}, "Sn2": {"isomer_shift_mm_per_s": -0.15, "quadrupole_splitting_mm_per_s": 0.3, "Vzz_1e21_V_per_m2": -3.57, "asymmetry": 0, "Vzz_axis": "along c", "contact_hyperfine_field_T": null}}, "mean_isomer_shift_mm_per_s": -0.02}, "structure": {"cell": {"a": 8.715, "c": 20.183}, "sites": [["Mn", "3a", 0, 0, 0.0032], ["Fe", "3a", 0, 0, 0.1959], ["Fe", "3a", 0, 0, 0.5026], ["Fe", "3a", 0, 0, 0.6955], ["Sn", "3a", 0, 0, 0.3492], ["Sn", "3a", 0, 0, 0.8482], ["P", "9b", 0.0278, 0.3633, 0.7636], ["P", "9b", 0.0317, 0.6689, 0.2665], ["O", "9b", 0.0179, 0.2049, 0.1555], ["O", "9b", 0.0045, 0.7841, 0.6641], ["O", "9b", 0.0036, 0.1768, 0.7788], ["O", "9b", 0.0001, 0.8325, 0.2738], ["O", "9b", 0.1108, 0.4413, 0.6985], ["O", "9b", 0.147, 0.6897, 0.2071], ["O", "9b", 0.1659, 0.5005, 0.0912], ["O", "9b", 0.16, 0.6721, 0.5841]], "relaxed_in": "r²SCAN+U (U = 1.7 eV on Mn and 2.5 eV on Fe)", "starting_structure": "a calculated one from the Materials Project"}, "ground_state": {"method": "r²SCAN+U", "program": "dft", "energy_above_hull_meV_per_atom": 88, "magnetic_order": "ferrimagnetic"}, "notes_on_the_results": {"notes": ["At Sn1 the calculation gives a contact hyperfine field of +3.2 T, counted as positive along the crystal's net spin moment.", "At Sn2 the calculation gives a contact hyperfine field of +7.9 T, counted as positive along the crystal's net spin moment.", "By Löwdin's projections, Sn1's valence shell holds 0.84 s and 1.34 p electrons, of which the p orbital along the axis of Vzz holds 0.49 electrons, and the two across it 0.42 each on average; Sn2's valence shell holds 0.78 s and 1.37 p electrons, of which the p orbital along the axis of Vzz holds 0.49 electrons, and the two across it 0.44 each on average. These counts move charge from anions to cations, so they compare only between sites with like neighbours, and to about 0.03 electron. In our tests an imbalance of under 0.2 electron followed the gradient poorly. In a few test crystals an s electron was worth about +3.6 mm/s of shift, and a p electron −0.4.", "By the DFT code in r²SCAN the crystal is a metal, with moments of up to 4.09 μB, so these values are of another state than the DFT code's in r²SCAN+U.", "The remaining notes are on the crystal's structure and ground state.", "The electrons with a U may settle in several states, and this is the lowest that a search found in this cell."]}, "run_times": {"this_property": ["r²SCAN single point, 3 runs (36 atoms, spin-polarised): from 34 s (3×3×3 k-mesh) to 3.0 min (6×6×6 k-mesh) on 16 vCPUs (AMD EPYC), summing to 6.4 min.", "r²SCAN single point with electric field gradients, 2 runs (36 atoms, spin-polarised): 83 s (5×5×5 k-mesh) and 3.3 min (6×6×6 k-mesh) on 16 vCPUs (AMD EPYC).", "Together these used 2.9 vCPU-hours."]}}